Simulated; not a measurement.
{"formula": "LaPdCuGa", "space_group": "R3m", "property": "plasma frequency and Fermi velocity", "method": {"name": "r²SCAN", "program": "The DFT code and BoltzTraP2 26.3.1", "known_error": "In our tests on 28 metals, its plasma frequencies missed the measured ones by 13% in the median and were mostly too high, most of all in the magnets Fe and FeSn, at 1.7 and 2.6 times the measured."}, "notes": ["BoltzTraP2 interpolated the bands from 280 irreducible k-points. The sums over the Fermi surface are at 300 K, without spin–orbit coupling. The plasma frequency is Drude's, unscreened. All electrons are taken to have one mean free path λ, which isn't calculated. Correlations that make electrons heavier are left out."], "structure": {"cell": {"a": 4.343, "c": 14.891}, "sites": [["La", "3a", 0, 0, 0], ["Pd", "3a", 0, 0, 0.2019], ["Cu", "3a", 0, 0, 0.7997], ["Ga", "3a", 0, 0, 0.4911]], "relaxed_in": "r²SCAN", "starting_structure": "a calculated one from the Alexandria database"}, "values": {"plasma_frequency_eV": 4.93, "rms_fermi_velocity_1e5_m_per_s": 5.56, "resistivity_times_mean_free_path_1e-16_ohm_m2": 13.1, "lowest_plasma_frequency_eV": 2.78, "highest_plasma_frequency_eV": 5.71, "resistivity_times_mean_free_path_along_best_axis_1e-16_ohm_m2": 9.93, "resistivity_times_mean_free_path_along_worst_axis_1e-16_ohm_m2": 36.0}, "ground_state": {"method": "r²SCAN", "program": "dft", "energy_above_hull_meV_per_atom": 75, "magnetic_order": "none"}, "notes_on_the_results": {"notes": ["The plasma frequency is 5.71 eV in the ab plane and 2.78 along c, with a root mean square of 4.93. On their own k-mesh, these sums have 0.61 states per eV and atom at the Fermi level.", "The resistivity times λ is 9.93 × 10⁻¹⁶ Ω m² in the ab plane and 36.0 along c, with a harmonic mean of 13.1."]}, "run_times": {"this_property": ["r²SCAN single point with band energies, 3 runs (4 atoms, 675 k-points): from 16 s (bands at 280 k-points) to 18 s (bands at 320 k-points) on 4 vCPUs (AMD EPYC), summing to 51 s.", "BoltzTraP2, band interpolation and Boltzmann transport, 2 runs (4 atoms, 3 bands): 8 s (146 irreducible k-points) and 10 s (280 irreducible k-points) on 4 vCPUs (AMD EPYC).", "Together these used 4.6 vCPU-minutes."]}}